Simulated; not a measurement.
{"formula": "Tl2MnGeBr6", "space_group": "R-3", "property": "refractive index and optical absorption", "method": {"name": "r²SCAN+U+rVV10 by independent particles, moved to HSE06's gap, without excitons, local fields, phonons or spin–orbit coupling", "program": "dft", "known_error": "We have no test on magnets, and in our tests on 54 other crystals with direct gaps over 1.2 eV, it missed the refractive index measured below the gap by 3% on average."}, "notes": ["In a magnet one shift for all transitions is crude, and those within an ion's own shell, which colour many such crystals, are missing. If p, d or f levels of Tl form a band edge, spin–orbit coupling mixes them, which can brighten a weak or forbidden transition, though not one that parity forbids, and can shrink the spread between polarisations.", "The onsets share the error of HSE06's gap. In our tests on 44 magnetic insulators of 3d metals, HSE06 missed the measured gap, mostly an edge of absorption, by 0.7 eV on average, and was usually too wide.", "The remaining notes are on the crystal's structure and ground state.", "In our tests on five chlorides and bromides, the gap in r²SCAN with a U was up to 1.5 eV too narrow.", "r²SCAN+U+rVV10 can choose the wrong magnetic order, or give one to a crystal that really has none."], "caution": "Some of these results are doubtful; see the notes after them.", "values": {"refractive_index_at_long_wavelengths": 2.26, "electronic_permittivity": 5.11, "refractive_index_at_589_nm": 2.39, "refractive_index_at_589_nm_by_polarisation": {"across c": 2.41, "along c": 2.35}, "birefringence_at_long_wavelengths": 0.056, "birefringence_at_589_nm": 0.063, "abbe_number": 12, "onset_of_direct_absorption_at_1_per_μm_eV": 3.35, "onset_above_band_gap_eV": 0.29, "onset_of_direct_absorption_at_10_per_μm_eV": 3.62, "direct_absorption_at_589_nm_per_μm": 0, "efficiency_of_an_ideal_solar_cell_0.5_μm_thick_by_direct_absorption_percent": 2.1}, "structure": {"cell": {"a": 7.622, "c": 17.997}, "sites": [["Tl", "6c", 0, 0, 0.2464], ["Mn", "3a", 0, 0, 0], ["Ge", "3b", 0, 0, 0.5], ["Br", "18f", 0.0082, 0.4354, 0.7494]], "relaxed_in": "r²SCAN+U+rVV10 (U = 1.7 eV on Mn)", "starting_structure": "a calculated one from the Alexandria database"}, "ground_state": {"method": "r²SCAN+U+rVV10", "program": "dft", "energy_above_hull_meV_per_atom": 48, "magnetic_order": "antiferromagnetic"}, "notes_on_the_results": {"notes": ["Every transition is moved up by 0.49 eV, which makes the least direct gap 3.15 eV, as in HSE06. The band gap in HSE06 is 3.06 eV, and without phonons nothing is absorbed between the two.", "The transition across r²SCAN+U+rVV10's least direct gap is forbidden or nearly so: its Kane energy 2|p|²/m is under 0.01 eV. The first transition at that point whose mean Kane energy is 1 eV or more lies 0.49 eV higher.", "Some polarisation reaches 1 per μm at 3.29 eV, and at 3.37 eV all of them do, a spread of 0.08 eV. By axis, it is first reached at 3.34 eV across c and 3.35 eV along c.", "Up to 10 eV, the mean ε₂, smoothed by 0.1 eV, has a peak of 8.4 at 6.3 eV.", "Sunlight (AM1.5G) offers 1.6 mA/cm² above the band gap of 3.06 eV, of which a film 500 nm thick on a mirror, with no reflection at its front, absorbs 0.8 by direct transitions. With only the radiative loss of a perfect absorber with that gap, a film's efficiency would be 2.1%.", "The order of its spins splits polarisations that the given structure makes alike, so the spread of the onsets is unsure, and the birefringence may owe something to that order."]}, "run_times": {"this_property": ["HSE06 single point with band energies (20 atoms, 18 k-points, bands at 7 k-points, spin-polarised): 89 s on 32 vCPUs (Intel Xeon).", "PBEsol+U single point (20 atoms, 4 k-points, spin-polarised): 20 s on 4 vCPUs (Intel Xeon).", "HSE06 single point (20 atoms, 18 k-points, spin-polarised): 32 s on 32 vCPUs (Intel Xeon).", "r²SCAN+U+rVV10 single point with independent-particle optics (20 atoms, 108 k-points, 213 bands, k·p interpolation between the k-points, spin-polarised): 87 s on 16 vCPUs (AMD EPYC).", "r²SCAN+U+rVV10 single point with independent-particle optics (20 atoms, 108 k-points, 1 k-point for the optics, 54 empty bands, spin-polarised): 44 s on 16 vCPUs (AMD EPYC).", "Together these used 1.7 vCPU-hours."]}}